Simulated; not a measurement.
{"formula": "Cu2FeGeS4", "space_group": "I-42m", "property": "relaxed structure and formation energy", "method": {"name": "r²SCAN", "program": "dft", "known_error": "On compounds other than oxides and halides in our tests, it missed measured formation enthalpies by 0.06 eV per atom and volumes by 1.6% on average. Its competing phases and elements may have used any of our builds. Put on one zero, their energies agreed within 0.13 meV per atom in nine of ten, but about one magnetic run in fifty ended in another state."}, "notes": ["A learned potential took the relaxation's first steps, and DFT finished it. No distortion of lower symmetry was looked for, except any that an order of spins or orbitals brings, so the crystal may be unstable against one.", "The hull is built from a list of measured and predicted phases of these elements, in the same method. Most of those were relaxed by a learned potential and then loosely by DFT, which in a few left the potential's cell as it was.", "In our tests the cohesive energies of 22 transition metals missed by 0.4 eV per atom on average, and a compound carries its elements' errors in proportion.", "Its gap is called direct or indirect in the zone of the magnetic cell, which is twice as large as the crystal's primitive cell and folds its bands.", "r²SCAN can choose the wrong magnetic order, or give one to a crystal that really has none."], "caution": "Some of these results are doubtful; see the notes after them.", "values": {"formation_energy_eV_per_atom": -0.472, "energy_above_hull_meV_per_atom": 0, "cohesive_energy_eV_per_atom": 3.99, "band_gap_eV": 0.78, "gap_is_direct": false, "least_direct_gap_eV": 0.85, "density_g_per_cm3": 4.33, "volume_Å3_per_atom": 18.41, "magnetic_order": "antiferromagnetic", "kind_of_order_is_decided_in_this_method": true, "net_moment_μB_per_formula_unit": 0.0, "dimensions_of_bonding": 3, "is_polar": false, "nearest_neighbours_Å": {"Ge–S": 2.26, "Cu–S": 2.28, "Fe–S": 2.32}, "neighbours": {"Cu": "4 S at 2.28 Å [CuS₄ tetrahedron]", "Fe": "4 S at 2.32 Å [FeS₄ tetrahedron]", "Ge": "4 S at 2.26 Å [GeS₄ tetrahedron]", "S": "1 Ge at 2.26 Å, 2 Cu at 2.28 Å and 1 Fe at 2.32 Å"}, "shortest_distances_of_other_pairs_Å": {"Cu–Fe": 3.72, "Cu–Ge": 3.72, "Cu–Cu": 3.76, "Fe–Ge": 3.76}, "lowest_mixture_of_other_formulas": [{"formula": "CuFeS2", "space_group": "I-42d", "share_of_atoms": 0.5, "formation_energy_eV_per_atom": -0.539, "structure_is_from": "the Materials Project"}, {"formula": "Cu5Ge2S7", "space_group": "C2", "share_of_atoms": 0.35, "formation_energy_eV_per_atom": -0.427, "structure_is_by_analogy": true}, {"formula": "GeS2", "space_group": "P2_1/c", "share_of_atoms": 0.113, "formation_energy_eV_per_atom": -0.402, "structure_is_from": "the Materials Project"}, {"formula": "Ge", "share_of_atoms": 0.037}], "energy_above_that_mixture_meV_per_atom": -7}, "measured": ["Measured at an unlisted temperature: a = 5.325 Å and c = 10.510 Å (Wintenberger, Materials Research Bulletin, 1979; COD 9012061). The relaxed volume is 1.1% smaller. In the measured cell, the relaxed fractional coordinates put every atom within 0.04 Å of its measured place.", "The measured magnetic order of its Fe atoms is antiferromagnetic, k = (1/2, 0, 1/2), at 4.2 K, by neutron diffraction, on a powder (Wintenberger, Materials Research Bulletin, 1979).", "The measured ordered moment of its Fe atoms is 3.5 ± 0.3 μB, at 4.2 K, by neutron diffraction, on a powder (Wintenberger, Materials Research Bulletin, 1979).", "The measured Néel temperature of its Fe atoms is 12 K, though another report gives 17 K (quoted by Messegee et al., “Multifunctional Cu2TSiS4 (T = Mn and Fe): Polar Semiconducting Antiferromagnets with Nonlinear Optical Property”).", "A real order can be non-collinear, or repeat over a longer distance than any of the few arrangements that are calculated.", "An ordered moment that is measured by neutrons includes the orbital part, and in an antiferromagnet is lowered by zero-point fluctuations of the spins, while a calculated one is the spin within a sphere.", "Measured: density 4.25 g/cm³ (tetragonal, experimental density).", "Measured: density 4.26 g/cm³ (tetragonal, X-ray density).", "Measured: volume 18.63 Å³/atom (diffraction)."], "structure": {"cell": {"a": 5.313, "c": 10.437}, "sites": [["Cu", "4d", 0, 0.5, 0.25], ["Fe", "2a", 0, 0, 0], ["Ge", "2b", 0, 0, 0.5], ["S", "8i", 0.2452, 0.2452, 0.3741]], "relaxed_in": "r²SCAN", "before_relaxation": {"source": "a measured one from the Crystallography Open Database", "space_group": "I-42m", "cell": {"a": 5.325, "c": 10.51}, "sites": [["Cu", "4d", 0, 0.5, 0.25], ["Fe", "2a", 0, 0, 0], ["Ge", "2b", 0, 0, 0.5], ["S", "8i", 0.241, 0.241, 0.3755]]}}, "notes_on_the_results": {"notes": ["Through its 4 S, Cu shares corners with 4 Cu (Cu–S–Cu 111°), 4 Fe and 4 Ge. Through its 4 S, Fe shares corners with 8 Cu and 4 Ge. Through its 4 S, Ge shares corners with 8 Cu and 4 Fe.", "The formation energy is relative to fcc Cu, ferromagnetic bcc Fe, diamond Ge and orthorhombic S₈.", "Another structure of this formula, one from the Materials Project in space group I-4, lies 2 meV per atom above the crystal, which counts as a tie, and has nearly the same volume.", "The relaxed crystal is itself among the listed phases, one from the Materials Project, and the Materials Project or the COD lists a sample in its space group.", "Without a U, the gap in r²SCAN of a compound with moments on an open d shell can be several times too narrow."]}, "run_times": {"relaxation_and_ground_state": ["r²SCAN single point, 8 runs: from 7 s (8 atoms, 147 k-points, light settings) to 27 s (16 atoms, 64 k-points, spin-polarised, light settings) on 4 vCPUs (AMD EPYC), summing to 1.9 min.", "r²SCAN single point, 3 runs (16 atoms, spin-polarised): from 12 s (64 k-points, light settings) to 21 s (128 k-points) on 16 vCPUs (AMD EPYC), summing to 48 s.", "r²SCAN relaxation (8 atoms, 147 k-points, spin-polarised, 6 steps): 22 s on 4 vCPUs (AMD EPYC).", "r²SCAN single point with band energies, 3 runs (16 atoms, 128 k-points, spin-polarised): from 16 s (bands at 22 k-points) to 59 s (bands at 142 k-points) on 16 vCPUs (AMD EPYC), summing to 1.8 min.", "Together these used 50 vCPU-minutes."]}}